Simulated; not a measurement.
{"formula": "Pd4Pt5Cu", "space_group": "P4/mmm", "property": "relaxed structure and formation energy", "method": {"name": "r²SCAN", "program": "dft", "known_error": "On alloys and other crystals with few anions or none in our tests, it missed measured formation enthalpies by 0.05 eV per atom and volumes by 1.5% on average. Its competing phases and elements may have used any of our builds. Put on one zero, their energies agreed within 0.13 meV per atom in nine of ten, but about one magnetic run in fifty ended in another state."}, "notes": ["A learned potential took the relaxation's first steps, and DFT finished it. No distortion of lower symmetry was looked for, except any that an order of spins or orbitals brings, so the crystal may be unstable against one.", "The values with spin–orbit coupling rest on a further run, with no atom moved and the spins started along c. All the others leave it out.", "The hull is built from a list of measured and predicted phases of these elements, in the same method. Most of those were relaxed by a learned potential and then loosely by DFT, which in a few left the potential's cell as it was.", "In our tests the cohesive energies of 22 transition metals missed by 0.4 eV per atom on average, and a compound carries its elements' errors in proportion.", "The states at the Fermi level are averaged over about 0.1 eV.", "A label such as Pd1 counts that element's sites, in the structure's order.", "The formation energy is relative to fcc Pd (ferromagnetic in r²SCAN, unlike the real metal; the moments lower that metal by about 10 meV per Pd atom), fcc Pt and fcc Cu.", "Our list of phases has no other structure of this formula, so none was compared."], "caution": "Some of these results are doubtful; see the notes after them.", "structure": {"cell": {"a": 2.761, "c": 19.345}, "sites": [["Pd", "2g", 0, 0, 0.102], ["Pd", "2g", 0, 0, 0.3058], ["Pt", "1c", 0.5, 0.5, 0], ["Pt", "2h", 0.5, 0.5, 0.2038], ["Pt", "2h", 0.5, 0.5, 0.4085], ["Cu", "1b", 0, 0, 0.5]], "relaxed_in": "r²SCAN", "before_relaxation": {"source": "a calculated one from the Alexandria database", "space_group": "P4/mmm", "cell": {"a": 2.782, "c": 19.617}, "sites": [["Pd", "2g", 0, 0, 0.1016], ["Pd", "2g", 0, 0, 0.3054], ["Pt", "1c", 0.5, 0.5, 0], ["Pt", "2h", 0.5, 0.5, 0.2033], ["Pt", "2h", 0.5, 0.5, 0.4078], ["Cu", "1b", 0, 0, 0.5]]}}, "values": {"formation_energy_eV_per_atom": -0.057, "energy_above_hull_meV_per_atom": 21, "cohesive_energy_eV_per_atom": 4.93, "band_gap_eV": 0.0, "states_at_fermi_level_per_eV_per_atom": 1.46, "unenhanced_sommerfeld_coefficient_mJ_per_K2_per_mol_of_atoms": 3.43, "density_g_per_cm3": 16.49, "volume_Å3_per_atom": 14.75, "magnetic_order": "ferromagnetic", "kind_of_order_is_decided_in_this_method": false, "net_moment_μB_per_formula_unit": 2.31, "formation_energy_with_spin_orbit_eV_per_atom": -0.06, "band_gap_with_spin_orbit_eV": 0.0, "dimensions_of_bonding": 3, "is_polar": false, "nearest_neighbours_Å": {"Pt–Cu": 2.64, "Pd–Pd": 2.76, "Pt–Pt": 2.76}, "neighbours": {"Pd1": "4 Pd at 2.76 Å and 8 Pt (4 at 2.77 and 4 at 2.78 Å) [cuboctahedron]", "Pd2": "4 Pd at 2.76 Å and 8 Pt at 2.78 Å [cuboctahedron]", "Pt1": "4 Pt at 2.76 Å and 8 Pd at 2.78 Å [cuboctahedron]", "Pt2": "4 Pt at 2.76 Å and 8 Pd (4 at 2.77 and 4 at 2.78 Å) [cuboctahedron]", "Pt3": "4 Cu at 2.64 Å, 4 Pt at 2.76 Å and 4 Pd at 2.78 Å [cuboctahedron]", "Cu": "8 Pt at 2.64 Å and 4 Cu at 2.76 Å [cuboctahedron]"}, "shortest_distances_of_other_pairs_Å": {"Pd–Cu": 3.76}, "lowest_mixture_of_other_formulas": [{"formula": "Pd2Pt5Cu", "space_group": "I4/mmm", "share_of_atoms": 0.667, "formation_energy_eV_per_atom": -0.095, "structure_is_from": "Alexandria"}, {"formula": "Pd3Pt", "space_group": "Cmmm", "share_of_atoms": 0.2, "formation_energy_eV_per_atom": -0.026, "structure_is_by_analogy": true}, {"formula": "Pd5Pt2Cu", "space_group": "Immm", "share_of_atoms": 0.133, "formation_energy_eV_per_atom": -0.067, "structure_is_by_analogy": true}], "energy_above_that_mixture_meV_per_atom": 21}, "notes_on_the_results": {"notes": ["The relaxed crystal is itself among the listed phases, one from Alexandria.", "The magnetic order is undecided, since the lowest states are too close to rank with confidence. DFT often gives a metal weak moments that the real one lacks, so this one's may not be real.", "Its states at the Fermi level have no value with spin–orbit coupling, since the ground state and the further runs with it and without it don't all have the same net moment, which may or may not be the coupling's doing.", "The moments vanish in a run with spin–orbit coupling, so the magnetic order that is given may exist only without it."]}, "run_times": {"relaxation_and_ground_state": ["The learned potential PET-MAD, first guess at the structure, which DFT may not use (10 atoms): 8 s on 4 vCPUs (Intel Xeon).", "r²SCAN single point, 44 runs: from 12 s (10 atoms, 64 k-points, spin-polarised) to 2.3 min (10 atoms, 242 k-points, spin-polarised, light settings) on 4 vCPUs, summing to 45 min.", "r²SCAN single point, 20 runs (spin-polarised): from 17 s (20 atoms, 162 k-points, light settings) to 52 s (20 atoms, 338 k-points) on 16 vCPUs, summing to 10 min.", "r²SCAN relaxation (10 atoms, 242 k-points, spin-polarised, 5 steps): 18 s on 16 vCPUs (AMD EPYC).", "r²SCAN single point, 3 runs (20 atoms, 128 k-points, spin-polarised, light settings): 52 to 91 s each on 16 vCPUs (AMD EPYC), summing to 3.3 min.", "r²SCAN single point with band energies (10 atoms, 676 k-points, bands at 177 k-points, spin-polarised): 29 s on 16 vCPUs (AMD EPYC).", "r²SCAN single point with density of states, 2 runs (10 atoms, 162 k-points, 1,296-point k-mesh for the density of states, spin-polarised): 20 to 25 s each on 16 vCPUs (AMD EPYC).", "r²SCAN+SOC single point with density of states, 2 runs (10 atoms, 162 k-points, 1,296-point k-mesh for the density of states): 47 to 49 s each on 16 vCPUs (AMD EPYC).", "r²SCAN+SOC single point with density of states (10 atoms, 162 k-points, 1,296-point k-mesh for the density of states): 14 min on 16 vCPUs (AMD EPYC).", "Together these used 11 vCPU-hours."]}}